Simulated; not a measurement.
{"property": "core-level binding energies and their shifts (XPS)", "surface": "bare Ir(111)", "species": "SiBr4 (silicon tetrabromide), after a reaction on the surface. It is split into Br2Si (bonded to the surface's Ir) and 2 × Br (bonded to the surface's Ir). Within the adsorbate 2 Br–Si bonds opened.", "structure_from": "r²SCAN+rVV10 in our DFT code relaxed it, after a search with a learned potential. That search was for the whole adsorbate and met this product on the way, so other products may lie lower, and the barrier to it wasn't calculated. In that functional it lies at -3.39 eV from the clean slab and the free adsorbate.", "series": ["Core levels of the products of the adsorption of the compounds SiX4 on bare Ir(111), changing the ligands", "Core levels of the products of the adsorption of SiBr4 on the close-packed faces of bare metals, changing the metal"], "slab": "The slab was cut from the bulk crystal, with 4 atomic layers. The lowest 2 are held at the bulk's places. Here its cell has 64 Ir, Si and 4 Br in all, on 1.02 nm², which makes 0.98 of the added species per nm².", "definition": "A binding energy is the energy that takes one electron out of that atom's core shell, with the other electrons relaxed and the nuclei held, as in the main line of an X-ray photoelectron spectrum (XPS). It counts from the Fermi level. For a shift from a gas, the clean face's work function is added. A shift is this line less the other, so that a positive one is a higher binding energy. Its initial-state part is the change in the depth of the shell's Kohn–Sham level without a hole, and its final-state part is the rest, which is negative where the hole is better screened. Satellites, multiplets and vibrations are left out.", "method": "Plane-wave PAW DFT in VASP 6.6.1, in r²SCAN, RPBE and PBEsol, all on that one structure, with a cutoff of 450 eV, real-space projectors, Gaussian smearing of 0.15 eV, a shifted 3×3 mesh, and the Coulomb kernel cut off across the vacuum. The PAW files are Ir, Si_GW and Br_GW. Each energy is the difference of two self-consistent total energies, with and without the hole (ΔSCF). The hole is spherical and has no spin, and the rest of the core is frozen. The runs have no spin. The electron goes to the Fermi level. Our own classical correction, for a charge and its mirror image with the calculated dipole, takes out the repulsion of the hole's periodic images. Charges are Bader's, from critic2, and count the hole's own. They're only a rough guide to a shift, since a hole makes its atom's basin swell, and the border between two atoms of one element moves easily. So a species' gain of Bader electrons overstates what the hole draws from the slab, most of all where its atom is bonded to the surface. A bond here is a distance within about 0.4 Å of the sum of two covalent radii.", "scale": "The calculation gives only differences, so each functional is made to match one measured line of each element, which no shift depends on: Si 2p3/2 at 107.1 eV in SiH4 gas (our estimate from the 107.3 eV that Ozaki et al., 2016 give for Si 2p, which we take for the doublet's centre); Br 3d5/2 at 77.36 eV in HBr gas (as given by Beach, 1985); Ir 4f7/2 at 60.8 eV from the Fermi level in iridium (as given by the X-Ray Data Booklet).", "known_errors": "Our lab check was on faces of metals, clean and with atoms or small molecules. r²SCAN missed 19 measured shifts of the substrate's own top atoms by 0.07 eV on average, or 20% of their mean size (RPBE by 0.06 eV and PBEsol by 0.06 eV), and by 0.1 at most, and had the right sign in 15 of the 15 of 0.2 eV or more. It missed 34 binding energies by 0.20 eV on average, or 0.05% (RPBE by 0.26 eV and PBEsol by 0.27 eV), and by 0.7 at most. In a change of those from one species or surface to another it missed by 0.29 eV, or 23% of the changes' mean size. That met our own marks. It had no case like this one, with such a species on this sort of substrate, so these values' errors may be larger. On the molecules by which we chose the PAW files, r²SCAN's shifts differed on average from those of all-electron PySCF, whose whole core relaxes, by 0.18 eV for Si (7%; 6 molecules; 0.11 eV in the final-state part alone) and 0.08 eV for Br (3%; 4 molecules; 0.01 eV in the final-state part alone). No all-electron calculation has tested the frozen core of Ir. In tests on Al, Cu or Ru, a line moved by 0.02 eV on average and 0.07 at most with the holes twice as far apart, at the same coverage (6 holes, in PBEsol); by 0.01 eV on average and 0.02 at most with a finer k-mesh (6 holes, in PBEsol); by 0.04 eV on average and 0.14 at most with a cutoff of 600 eV and exact projectors (6 holes, in r²SCAN). At the top of a tall species the holes' distance moved one by 0.11 eV. No thicker slab of a metal was tested. No shift of a surface species from a free molecule was checked against measurements, and such a one also has the error of the face's vacuum level. The lines are for this coverage, and include the field of the species in the other cells. In three PBEsol tests outside metals, a quarter of the coverage moved a line by 0.14 to 0.37 eV, or 14 to 27% of the species' change to the vacuum level. A line also depends on its structure: bonds 0.02 Å shorter moved one molecule's Hf 4f by 0.22 eV.", "substrate": {"about": "Its own lines are of a hole in a supercell of 64 atoms of the bulk crystal, at the slab's calculated lattice. The scales' crystals have lattices of their own, so even a pure metal's line can differ a little from the one that sets its scale.", "binding_energy_eV": {"Ir 4f7/2": {"r²SCAN": 60.81, "RPBE": 60.81, "PBEsol": 60.81}}, "clean_face's_work_function_eV": {"r²SCAN": 5.56, "RPBE": 5.35, "PBEsol": 5.64}, "work_function_with_the_species_in_r²SCAN_eV": 5.15}, "lines": [{"line": "Si 2p3/2", "atom": "Si1", "which_is": "Si in Br2Si, bonded to 2 Br, and to 2 Ir of the surface", "atoms_like_it_with_itself": 1, "bond_lengths_ang": {"Br": [2.21, 2.37], "surface Ir": [2.29, 2.3]}, "height_over_the_clean_face's_outermost_heavy_atom_ang": 1.9, "binding_energy_eV": {"r²SCAN": 100.25, "RPBE": 100.25, "PBEsol": 100.34}, "shifts": [{"from": "free SiBr4's Si bonded to 4 Br", "eV": {"r²SCAN": -3.84, "RPBE": -3.73, "PBEsol": -3.49}, "initial-state_part_in_r²SCAN_eV": -1.05, "final-state_part_in_r²SCAN_eV": -2.79}], "in_r²SCAN": {"bader_charge_without_and_with_the_hole_e": [1.94, 0.66], "species'_gain_of_bader_electrons_with_the_hole": 1.72, "correction_for_the_hole's_images_already_included_eV": 0.0}}, {"line": "Br 3d5/2", "atom": "Br2", "which_is": "Br, bonded to 2 Ir of the surface", "atoms_like_it_with_itself": 2, "bond_lengths_ang": {"surface Ir": [2.57, 2.58]}, "height_over_the_clean_face's_outermost_heavy_atom_ang": 2.2, "binding_energy_eV": {"r²SCAN": 68.55, "RPBE": 68.69, "PBEsol": 68.7}, "shifts": [{"from": "free SiBr4's Br bonded to Si", "eV": {"r²SCAN": -2.43, "RPBE": -2.4, "PBEsol": -2.18}, "initial-state_part_in_r²SCAN_eV": 0.75, "final-state_part_in_r²SCAN_eV": -3.18}], "in_r²SCAN": {"bader_charge_without_and_with_the_hole_e": [-0.25, 0.09], "species'_gain_of_bader_electrons_with_the_hole": 0.75, "range_of_the_like_atoms'_initial-state_shifts_from_this_one_eV": [0.0, 0.05], "correction_for_the_hole's_images_already_included_eV": 0.0}}, {"line": "Br 3d5/2", "atom": "Br3", "which_is": "Br in Br2Si, bonded to Si, and to Ir of the surface", "atoms_like_it_with_itself": 1, "bond_lengths_ang": {"Si": [2.37], "surface Ir": [2.62]}, "height_over_the_clean_face's_outermost_heavy_atom_ang": 2.7, "binding_energy_eV": {"r²SCAN": 68.96, "RPBE": 69.04, "PBEsol": 69.03}, "shifts": [{"from": "free SiBr4's Br bonded to Si", "eV": {"r²SCAN": -2.03, "RPBE": -2.05, "PBEsol": -1.85}, "initial-state_part_in_r²SCAN_eV": 0.79, "final-state_part_in_r²SCAN_eV": -2.82}], "in_r²SCAN": {"bader_charge_without_and_with_the_hole_e": [-0.48, 0.0], "species'_gain_of_bader_electrons_with_the_hole": 0.82, "correction_for_the_hole's_images_already_included_eV": -0.01}}, {"line": "Br 3d5/2", "atom": "Br4", "which_is": "Br in Br2Si, bonded to Si", "atoms_like_it_with_itself": 1, "bond_lengths_ang": {"Si": [2.21]}, "height_over_the_clean_face's_outermost_heavy_atom_ang": 3.7, "binding_energy_eV": {"r²SCAN": 69.1, "RPBE": 69.17, "PBEsol": 69.12}, "shifts": [{"from": "free SiBr4's Br bonded to Si", "eV": {"r²SCAN": -1.88, "RPBE": -1.92, "PBEsol": -1.76}, "initial-state_part_in_r²SCAN_eV": 0.32, "final-state_part_in_r²SCAN_eV": -2.2}], "in_r²SCAN": {"bader_charge_without_and_with_the_hole_e": [-0.65, -0.02], "species'_gain_of_bader_electrons_with_the_hole": 0.89, "correction_for_the_hole's_images_already_included_eV": -0.06}}, {"line": "Ir 4f7/2", "atom": "Ir5", "which_is": "surface Ir bonded to 9 Ir, and to Br of the species", "atoms_like_it_with_itself": 5, "bond_lengths_ang": {"Ir": "2.69 to 2.80", "species Br": [2.62]}, "height_over_the_clean_face's_outermost_heavy_atom_ang": 0.1, "binding_energy_eV": {"r²SCAN": 60.48, "RPBE": 60.48, "PBEsol": 60.5}, "shifts": [{"from": "the substrate's own line", "eV": {"r²SCAN": -0.33, "RPBE": -0.32, "PBEsol": -0.31}, "initial-state_part_in_r²SCAN_eV": -0.34, "final-state_part_in_r²SCAN_eV": 0.01}], "in_r²SCAN": {"bader_charge_without_and_with_the_hole_e": [0.04, -0.12], "correction_for_the_hole's_images_already_included_eV": 0.0}}, {"line": "Ir 4f7/2", "atom": "Ir6", "which_is": "surface Ir bonded to 9 Ir, and to Si of the species", "atoms_like_it_with_itself": 2, "bond_lengths_ang": {"Ir": "2.69 to 2.79", "species Si": [2.3]}, "height_over_the_clean_face's_outermost_heavy_atom_ang": 0.0, "binding_energy_eV": {"r²SCAN": 60.41, "RPBE": 60.42, "PBEsol": 60.41}, "shifts": [{"from": "the substrate's own line", "eV": {"r²SCAN": -0.4, "RPBE": -0.39, "PBEsol": -0.39}, "initial-state_part_in_r²SCAN_eV": -0.54, "final-state_part_in_r²SCAN_eV": 0.14}], "in_r²SCAN": {"bader_charge_without_and_with_the_hole_e": [-0.46, -0.57], "correction_for_the_hole's_images_already_included_eV": 0.0}}], "agreement_of_the_functionals": {"shifts_whose_sign_they_agree_on": 6, "shifts_whose_sign_they_disagree_on": 0, "their_mean_span": "0.16 eV, or 9% of the shifts' mean size"}, "clean_face's_top_atoms'_binding_energies_in_r²SCAN_eV": ["Ir bonded to 9 Ir, 0.0 Å deep: 60.34", "Ir bonded to 12 Ir, 2.2 Å deep: 60.96"], "structure": {"about": "In Å, with z along the outward normal. The atoms with lines are numbered, and the rest of the species and the slab's nearest atoms follow.", "cell_ang": [[10.844, 0.0, 0.0], [-5.422, 9.391, 0.0], [0.0, 0.0, 21.0]], "atoms": ["Si1 0.00 0.00 0.00", "Br2 3.57 -1.29 0.33", "Br3 0.00 -2.23 0.81", "Br4 0.01 1.23 1.84", "Ir5 0.01 -2.43 -1.80", "Ir6 1.37 0.02 -1.85", "Br 7.23 -1.35 0.32", "Ir -1.36 0.01 -1.85", "Ir 4.07 -0.02 -1.85", "Ir 8.12 -2.41 -1.85", "Ir 6.80 -0.02 -1.84", "Ir 2.75 -2.41 -1.84", "Ir 0.01 -3.93 -4.03", "Ir 0.01 0.73 -4.06", "Ir 1.37 -4.75 -1.88", "Ir 2.73 2.33 -1.89", "Ir -1.35 -4.75 -1.89", "Ir 2.74 0.74 -4.06", "Ir 1.37 -1.60 -4.02", "Ir 0.01 2.35 -1.87", "Ir -1.34 -1.60 -4.02", "Ir 5.44 -2.43 -1.91"]}, "run_times": ["the ground state of a slab in VASP, in PBEsol and then RPBE and then r²SCAN (69 atoms): 1,560 s on 16 vCPUs (AMD EPYC).", "a core hole of a slab in VASP, in PBEsol and then RPBE and then r²SCAN, 6 runs (69 atoms): 1,724 to 2,824 s each on 16 vCPUs (AMD EPYC)."]}